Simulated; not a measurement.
{"title": "First ligand exchange, on hydroxylated monoclinic HfO₂(-111), with 2.3 terminal OH and 2.3 bridging OH per nm²: SiH(NMe₂)₃ binds at O–H and loses NMe₂ as HNMe₂", "sort": "first ligand exchange", "process": "Steps of this sort occur in a precursor's half-cycle of atomic layer deposition. These molecules and this surface are one of many combinations that were calculated for comparison, and need not be a working process.", "equation": "O–H* + SiH(NMe₂)₃ → O–SiH(NMe₂)₂* + HNMe₂", "notation": "A star marks what is bound to the surface. NMe₂ is dimethylamido.", "surface": "hydroxylated monoclinic HfO₂(-111), with 2.3 terminal OH and 2.3 bridging OH per nm²", "molecules": ["SiH(NMe₂)₃, tris(dimethylamino)silane (3DMAS)", "HNMe₂, dimethylamine"], "series": [{"series": "on several surfaces: SiH(NMe₂)₃ binds at X–H and loses NMe₂ as HNMe₂", "what_changes": "the surface", "here": "hydroxylated monoclinic HfO₂(-111), with 2.3 terminal OH and 2.3 bridging OH per nm²"}, {"series": "on hydroxylated monoclinic HfO₂(-111), with 2.3 terminal OH and 2.3 bridging OH per nm²: SiHL₃ binds at O–H and loses L as HL", "what_changes": "the ligand L", "here": "NMe₂"}, {"series": "on hydroxylated monoclinic HfO₂(-111), with 2.3 terminal OH and 2.3 bridging OH per nm²: a precursor of Si binds at O–H and loses NMe₂ as HNMe₂", "what_changes": "the rest of the precursor", "here": "SiH(NMe₂)₃"}, {"series": "on hydroxylated monoclinic HfO₂(-111), with 2.3 terminal OH and 2.3 bridging OH per nm²: SiH(NMe₂)₃ loses one NMe₂ after another, the first as it arrives from the gas", "what_changes": "the number of ligands already lost", "here": 0}], "method": {"slab": "The slab was cut from the bulk crystal, with 3 trilayers, of which the lowest is held. Water was split on it, at places that were sought with the learned potential PET-MAD and ranked in r²SCAN+rVV10. Its back has the same ending, which is held too. The cell has r²SCAN+rVV10's own lattice constants. A terminal OH can lean over to bridge two Hf at almost no change of energy, so an adsorbate can move it. On the like face of ZrO₂ every OH is bridging. For this record DFT relaxed all but the 45 held atoms of the slab's 126 (Hf₃₆H₁₂O₇₈), in a periodic cell of 11.87 by 12.09 Å at 114° (1.31 nm²) that is 30 Å high. Any DFT that went into making the slab beforehand, as for its lattice constants, was done in our DFT code, another plane-wave PAW code.", "dft": "Plane-wave PAW DFT in VASP 6.6.1, with a cutoff of 500 eV, the Γ point alone, Gaussian smearing of 0.01 eV and a dipole correction. Each gas is one molecule in a box, at the same cutoff. The PAW datasets are VASP's C_GW_new, H_GW, Hf_sv_GW, N_GW_new, O_GW_new and Si, whose projectors are applied in real space on slabs. Structures were converged on r²SCAN+rVV10's own forces, to 0.03 eV/Å unless a doubt says otherwise, by our optimiser, in which a learned potential only chooses the next point. Each energy is then a single point from a fresh start, with its total moment held at a whole number. Where a closed shell on a slab had orbitals that polarise easily, or a narrow gap, a start with opposed moments was tried too, and a triplet if that won, if the gap was narrow or, in r²SCAN+rVV10, if one atom had filled and empty levels close together. A molecule with a small gap was tried at other total moments. Other methods began from r²SCAN+rVV10's moments, and on a slab kept an open shell's total. The lowest state is given, and that search can miss a lower one. The values in HSE06-D3(BJ), rev-vdW-DF2 and RPBE are such single points on r²SCAN+rVV10's structures, and not those methods' own minima or saddles. RPBE has no dispersion term, so can put a state that dispersion binds, as it does a large adsorbed molecule, far too high. Short launches in RPBE start each run, seed its spins, and print the charges of r²SCAN+rVV10's orbitals, which they then hold still. Their energies and forces, of which VASP can warn, aren't used.", "search": "Paths were searched with the potential PET-MAD (PET-MAD-S 1.6, learned from r²SCAN without spin), with D3(BJ) added. From 16 choices of reacting atoms it relaxed 224 poses with the bonds half made, tried to climb from 32 of them to saddles, and drove the bonds from 20 other starts, and found 33 paths, repeats included. The choices were of these sorts: at an OH bonded to one Hf, with that group's own hydrogen; at an OH bonded to two Hf, with that group's own hydrogen; at an OH bonded to two Hf, with the proton of a neighbour, an OH bonded to one Hf; at an OH bonded to one Hf, with the proton of a neighbour, an OH bonded to two Hf; at an O atom bonded to three Hf, with the proton of a neighbour, an OH bonded to two Hf; at an O atom bonded to three Hf, with the proton of a neighbour, an OH bonded to one Hf. A second learned potential made 192 further searches for saddles and relaxed 200 poses of the adsorbed gas. The path that is given began as the second potential's proposal. 5 of the lowest paths were then tried in DFT. Each saddle has a negative curvature in DFT, and was followed down on both sides. A lower path, or another reaction altogether, may exist. Any barrier between the gas and the path's start wasn't searched for in DFT.", "zero_point_terms": "They are harmonic, from the vibrations of 21 atoms at and around the reacting bonds, with all the others held. Each is for r²SCAN+rVV10's own states, and needn't suit a method whose value is between others. None is given for a value whose free molecule isn't wholly among those atoms. DFT's are from central differences of 0.03 Å, which soften the turning of an X–H, so that a free H₂'s or HF's reads up to about 200i cm⁻¹. "}, "known_errors": ["This sort of step missed our check against measurements. Against 4 measured apparent activation energies, of silanes with silica's OH and of water with Al–CH₃, with zero-point terms added, r²SCAN+rVV10 was off by 0.27 eV on average (31% of their mean size), and too low in 2. On the same structures the error was 0.26 eV (30%) in HSE06-D3(BJ), 0.28 eV (33%) in rev-vdW-DF2, 0.48 eV (56%) in RPBE. Of 5 differences over 0.3 eV between those cases, r²SCAN+rVV10 had the right sign in 3, and was off by 0.45 eV (55%) on average. One reference was measured in supercritical CO₂, and one is our slope through two measured rates. No barrier of a metal precursor, or on a nitride, was checked. As a rough test of energies, one molecule's ligand exchanges in r²SCAN+rVV10 released this share of a whole cycle's measured heat, which includes the film's condensation: 72% for Al₂O₃. These checks, and any counts of repeated searches, are from calculations in our DFT code, another code. On our DFT code's structures for 81 cases, VASP's barriers and energies differed from that code's by a mean 0.016 eV in r²SCAN+rVV10 (1.4% of their mean size), by 0.009 eV or less in HSE06-D3(BJ) and RPBE (under 1%), and by 0.031 eV in rev-vdW-DF2 (3%). In the 38 quickest of 64 cases that were repeated whole, r²SCAN+rVV10's values differed by a median 0.013 eV (1%). But three of those searches ended with another path or site, and had values up to fourfold, or 1.5 eV, apart.", "In 97 random steps of this kind, searched with one potential, a second search with twice the tries found a path more than 0.1 eV lower, or one with no barrier, in 16, where barriers averaged 0.9 eV. Three slower ones hadn't ended, and neither search can find a mechanism that wasn't among its routes.", "In our DFT code, a finer k-mesh moved barriers and reaction energies by under 0.01 eV on average (under 1%), and by 0.17 eV at most.", "Energies are electronic ones, extrapolated to no smearing, with no zero-point, thermal or entropy terms and no spin–orbit coupling. They hold for this slab and coverage, and the slab's size wasn't varied for this case."], "doubts": ["Some of these results are doubtful; see the notes after them."], "reacting_bonds": {"site_and_mechanism": "at an O atom bonded to three Hf, with the proton of a neighbour, an OH bonded to one Hf", "bonds_to_form": ["H124–N139", "Si127–O109"], "bonds_to_break": ["O121–H124"], "bonds_free_to_break_or_stay": ["Si127–N139"]}, "outcome": "Two saddles were found on the path.", "values": [{"quantity": "barrier", "definition": "The energy of saddle 1 less that of the path's start. It's the path's largest rise from a minimum to a later saddle. In RPBE, another of the path's saddles or minima gives a larger value, which is the one given.", "eV": {"r²SCAN+rVV10": 0.44, "HSE06-D3(BJ)": 0.46, "rev-vdW-DF2": 0.48, "RPBE": 1.17}, "agreement": "The slab's 3 methods with dispersion span 0.04 eV, or 9% of r²SCAN+rVV10's value.", "zero_point_term_to_add_eV": {"r²SCAN+rVV10": -0.02}}, {"quantity": "saddle's energy from the gas", "definition": "The energy of saddle 1 less that of the reactants apart. It's negative where the saddle lies below the gas's level. In RPBE, another of the path's saddles or minima gives a larger value, which is the one given.", "eV": {"r²SCAN+rVV10": -0.87, "HSE06-D3(BJ)": -0.94, "rev-vdW-DF2": -0.62, "RPBE": 1.98}, "agreement": "The slab's 3 methods with dispersion agree on the sign, and span 0.32 eV, or 37% of r²SCAN+rVV10's value. RPBE, without dispersion, has the opposite sign to r²SCAN+rVV10."}, {"quantity": "reverse barrier", "definition": "The energy of saddle 1 less that of the path's end. It's the largest such rise on the way back from the path's end. In RPBE, another of the path's saddles or minima gives a larger value, which is the one given.", "eV": {"r²SCAN+rVV10": 0.2, "HSE06-D3(BJ)": 0.22, "rev-vdW-DF2": 0.15, "RPBE": 0.17}, "agreement": "The slab's 3 methods with dispersion span 0.07 eV, or 35% of r²SCAN+rVV10's value.", "zero_point_term_to_add_eV": {"r²SCAN+rVV10": -0.08}}, {"quantity": "largest rise", "definition": "Each method's own largest rise from one state to a later one, between the reactants and the products, among the states that it calculated. In r²SCAN+rVV10 it's from the path's start to saddle 1.", "eV": {"r²SCAN+rVV10": 0.44, "HSE06-D3(BJ)": 0.46, "rev-vdW-DF2": 0.48, "RPBE": 1.98}, "agreement": "The slab's 3 methods with dispersion span 0.04 eV, or 9% of r²SCAN+rVV10's value.", "zero_point_term_to_add_eV": {"r²SCAN+rVV10": -0.02}}, {"quantity": "adsorption energy", "definition": "The energy of the path's start less that of the reactants apart. It's negative where the gas binds, before it reacts. Only places near the reacting sites were searched.", "eV": {"r²SCAN+rVV10": -1.31, "HSE06-D3(BJ)": -1.4, "rev-vdW-DF2": -1.1, "RPBE": 0.81}, "agreement": "The slab's 3 methods with dispersion agree on the sign, and span 0.30 eV, or 23% of r²SCAN+rVV10's value. RPBE, without dispersion, has the opposite sign to r²SCAN+rVV10."}, {"quantity": "reaction energy", "definition": "The energy of the products apart less that of the reactants apart. It's negative where the step releases energy. The surface after was relaxed from this path's end, and may not be in its lowest form.", "eV": {"r²SCAN+rVV10": -1.18, "HSE06-D3(BJ)": -1.33, "rev-vdW-DF2": -0.99, "RPBE": 0.21}, "agreement": "The slab's 3 methods with dispersion agree on the sign, and span 0.34 eV, or 29% of r²SCAN+rVV10's value. RPBE, without dispersion, has the opposite sign to r²SCAN+rVV10."}, {"quantity": "reaction energy to the lowest product found", "definition": "The same equation's energy, to the lowest product of a separate search over sites and conformers, which a learned potential proposed and DFT relaxed. No path to that product was calculated. This case's series take this value. Its route or site, before it relaxed: at an OH bonded to one Hf, with the proton of a neighbour, an OH bonded to two Hf. In it O115 is bonded to H124, Hf108 and Hf92; O121 is bonded to Si127 and Hf97; H124 is bonded to O115; Si127 is bonded to H128, O121, N148 and N139.", "eV": {"r²SCAN+rVV10": -1.76, "HSE06-D3(BJ)": -1.86, "rev-vdW-DF2": -1.53, "RPBE": -0.54}, "agreement": "The slab's 3 methods with dispersion agree on the sign, and span 0.33 eV, or 19% of r²SCAN+rVV10's value. RPBE, without dispersion, has the same sign as r²SCAN+rVV10."}, {"quantity": "reaction energy before anything leaves", "definition": "The energy of the path's end less that of the reactants apart.", "eV": {"r²SCAN+rVV10": -1.07, "HSE06-D3(BJ)": -1.16, "rev-vdW-DF2": -0.76, "RPBE": 1.8}, "agreement": "The slab's 3 methods with dispersion agree on the sign, and span 0.40 eV, or 37% of r²SCAN+rVV10's value. RPBE, without dispersion, has the opposite sign to r²SCAN+rVV10."}, {"quantity": "desorption energy of what leaves", "definition": "The energy of the products apart less that of the path's end. It includes the surface's relaxation afterwards, and no barrier to it was searched for.", "eV": {"r²SCAN+rVV10": -0.11, "HSE06-D3(BJ)": -0.17, "rev-vdW-DF2": -0.22, "RPBE": -1.59}, "agreement": "The slab's 3 methods with dispersion agree on the sign, and span 0.11 eV, or 100% of r²SCAN+rVV10's value. RPBE, without dispersion, has the same sign as r²SCAN+rVV10.", "zero_point_term_to_add_eV": {"r²SCAN+rVV10": -0.09}}], "rate_constants": {"about": "log₁₀ of rates in s⁻¹ over one saddle at one site, by harmonic transition-state theory. Each takes its method's energies, and r²SCAN+rVV10's quantum vibrations of the atoms that the zero-point terms cover, with those under 50 cm⁻¹ raised to that. The spread is that of the methods with dispersion. It isn't the whole error, since tunnelling, other paths, anharmonic motion and the other atoms' entropy are left out. None is given where a barrier is too low for the theory, or from a molecule that the method binds by under 3kT. They haven't been checked against measurements, and aren't rates of growth or etching.", "tables": [{"of": "From the path's start over saddle 1. The molecule can desorb instead, so this doesn't rank gases by how readily they react. In RPBE another saddle or minimum gives a larger rise, so there the step is probably slower.", "rates": [{"celsius": 100, "log10_per_second": {"r²SCAN+rVV10": 6.6, "HSE06-D3(BJ)": 6.3, "rev-vdW-DF2": 6.1, "RPBE": null}, "spread_in_decades": 0.5}, {"celsius": 200, "log10_per_second": {"r²SCAN+rVV10": 7.8, "HSE06-D3(BJ)": 7.6, "rev-vdW-DF2": 7.4, "RPBE": null}, "spread_in_decades": 0.4}, {"celsius": 300, "log10_per_second": {"r²SCAN+rVV10": 8.6, "HSE06-D3(BJ)": 8.4, "rev-vdW-DF2": 8.2, "RPBE": null}, "spread_in_decades": 0.4}, {"celsius": 400, "log10_per_second": {"r²SCAN+rVV10": 9.1, "HSE06-D3(BJ)": 8.9, "rev-vdW-DF2": 8.8, "RPBE": null}, "spread_in_decades": 0.3}]}]}, "notes": ["HSE06-D3(BJ)'s exact exchange is on VASP's coarser grid (PRECFOCK = Fast). "], "states": {"about": "All of these are r²SCAN+rVV10's, unless a key names another method. An atom's number is its place in the cell, and a bonded neighbour is any atom within about 1.3 times the sum of the covalent radii, which at a saddle can be a mere contact. Energies count from the surface before the step, with any arriving gas far away. An imaginary wavenumber is from DFT's curvature along a direction that the optimiser's model gave, so its size is roughly a lower limit. Stiff vibrations are the harmonic ones above 1300 cm⁻¹, of the atoms around the reacting bonds alone. A slab's gap and edges are those of the whole thin slab at its k-points, surface states and underside included, so they aren't the material's own. Where a molecule has no bound empty level, its LUMO is a state of its box. The dipole is the whole cell's, and is positive where its positive end is on top. Bader's charges are from VASP's smooth valence density, in basins that critic2 found, and in tests lay up to 0.23 e from those of our DFT code (about 6% of Si's, and 10% of H's). ", "in_order": [{"state": "the surface before the step", "is": "a minimum", "lengths_Å": {"O121–H124": 0.96}, "stiff_vibrations_per_cm": [3117, 3812], "bonded_neighbours_Å": {"O109": "Hf107 2.15, Hf100 2.16, Hf97 2.19", "O121": "H124 0.96, Hf97 2.04", "H124": "O121 0.96"}, "bader_charges_e": {"O109": -1.35, "O121": -1.29, "H124": 0.62}, "gap_eV": {"r²SCAN+rVV10": 4.84, "HSE06-D3(BJ)": 5.93}, "band_edges_from_the_vacuum_eV": {"r²SCAN+rVV10": {"highest_filled": -7.02, "lowest_empty": -2.18}, "HSE06-D3(BJ)": {"highest_filled": -7.75, "lowest_empty": -1.82}}, "dipole_e_Å": 0.01}, {"state": "the arriving gas", "is": "a molecule of SiC₆H₁₉N₃", "lengths_Å": {"Si127–N139": 1.72}, "bonded_neighbours_Å": {"Si127": "H128 1.49, N130 1.71, N148 1.72, N139 1.72", "N139": "C140 1.45, C138 1.45, Si127 1.72"}, "bader_charges_e": {"Si127": 2.98, "N139": -1.56}, "homo_lumo_gap_eV": {"r²SCAN+rVV10": 4.68, "HSE06-D3(BJ)": 5.06}}, {"state": "the path's start", "is": "a minimum", "energy_eV": -1.31, "lengths_Å": {"H124–N139": 1.94, "Si127–O109": 3.08, "O121–H124": 0.98, "Si127–N139": 1.74}, "bonded_neighbours_Å": {"O109": "Hf100 2.13, Hf97 2.16, Hf107 2.17", "O121": "H124 0.98, Hf97 2.04", "H124": "O121 0.98", "Si127": "H128 1.46, N130 1.71, N139 1.74, N148 1.83", "N139": "C140 1.46, C138 1.46, Si127 1.74"}, "bader_charges_e": {"O109": -1.34, "O121": -1.31, "H124": 0.62, "Si127": 2.94, "N139": -1.53, "sum over the atoms from the gas": 0.09}, "gap_eV": {"r²SCAN+rVV10": 3.65, "HSE06-D3(BJ)": 4.65}, "dipole_e_Å": 0.63, "other_bonds_since_the_reactants": "Hf107–N148 formed"}, {"state": "saddle 1", "is": "a saddle", "energy_eV": -0.87, "lengths_Å": {"H124–N139": 1.7, "Si127–O109": 2.2, "O121–H124": 1.0, "Si127–N139": 1.77}, "angles_deg": {"O121–H124–N139": 169, "Si127–N139–H124": 101, "N139–Si127–O109": 102}, "bonded_neighbours_Å": {"O109": "Si127 2.20, Hf100 2.23, Hf107 2.24, Hf97 2.25", "O121": "H124 1.00, Hf97 2.02", "H124": "O121 1.00", "Si127": "H128 1.52, N130 1.74, N139 1.77, N148 1.88, O109 2.20", "N139": "C140 1.46, C138 1.47, Si127 1.77"}, "bader_charges_e": {"O109": -1.4, "O121": -1.32, "H124": 0.63, "Si127": 2.95, "N139": -1.49}, "gap_eV": {"r²SCAN+rVV10": 3.15, "HSE06-D3(BJ)": 4.17}, "dipole_e_Å": 0.45, "other_bonds_since_the_reactants": "Hf100–H128 and Hf107–N148 formed"}, {"state": "intermediate 1", "is": "a minimum", "energy_eV": -1.01, "lengths_Å": {"H124–N139": 1.62, "Si127–O109": 1.79, "O121–H124": 1.01, "Si127–N139": 1.79}, "other_bonds_since_the_reactants": "Hf100–H128 and Hf107–N148 formed"}, {"state": "saddle 2", "is": "a saddle", "energy_eV": -0.93, "lengths_Å": {"H124–N139": 1.55, "Si127–O109": 1.8, "O121–H124": 1.03, "Si127–N139": 1.8}, "angles_deg": {"O121–H124–N139": 168, "Si127–N139–H124": 99, "N139–Si127–O109": 109}, "imaginary_wavenumber_per_cm": 570, "bonded_neighbours_Å": {"O109": "Si127 1.80, Hf100 2.29, Hf107 2.30, Hf97 2.43", "O121": "H124 1.03, H118 1.20, Hf97 2.07", "H124": "O121 1.03", "Si127": "H128 1.61, N130 1.75, N139 1.80, N148 1.95, O109 1.80", "N139": "C140 1.46, C138 1.47, Si127 1.80"}, "bader_charges_e": {"O109": -1.5, "O121": -1.33, "H124": 0.63, "Si127": 3.02, "N139": -1.46}, "gap_eV": {"r²SCAN+rVV10": 2.96, "HSE06-D3(BJ)": 3.97}, "dipole_e_Å": 0.39, "other_bonds_since_the_reactants": "Hf100–H128, Hf107–N148 and H118–O121 formed, and O115–H118 parted"}, {"state": "the path's end", "is": "a minimum", "energy_eV": -1.07, "lengths_Å": {"H124–N139": 1.08, "Si127–O109": 1.75, "O121–H124": 1.51, "Si127–N139": 1.9}, "bonded_neighbours_Å": {"O109": "Si127 1.75, Hf107 2.28, Hf100 2.30, Hf97 2.50", "O121": "H118 0.99, Hf97 2.04", "H124": "N139 1.08", "Si127": "H128 1.59, N130 1.75, N139 1.90, N148 1.94, O109 1.75", "N139": "H124 1.08, C140 1.48, C138 1.49, Si127 1.90"}, "bader_charges_e": {"O109": -1.5, "O121": -1.35, "H124": 0.55, "Si127": 3.01, "N139": -1.4}, "gap_eV": {"r²SCAN+rVV10": 3.55, "HSE06-D3(BJ)": 4.56}, "dipole_e_Å": 0.77, "other_bonds_since_the_reactants": "Hf100–H128, Hf107–N148 and H118–O121 formed, and O115–H118 parted"}, {"state": "the surface after the step", "is": "a minimum", "lengths_Å": {"Si127–O109": 1.84}, "stiff_vibrations_per_cm": [1306, 1911, 3076], "bonded_neighbours_Å": {"O109": "Si127 1.84, Hf97 2.22, Hf107 2.25, Hf100 2.25", "O121": "H118 1.00, Si127 1.73, Hf97 2.20", "Si127": "H128 1.53, O121 1.73, O109 1.84, N130 1.75, N148 1.86"}, "bader_charges_e": {"O109": -1.47, "O121": -1.49, "Si127": 3.04}, "gap_eV": {"r²SCAN+rVV10": 3.25, "HSE06-D3(BJ)": 4.27}, "band_edges_from_the_vacuum_eV": {"r²SCAN+rVV10": {"highest_filled": -4.98, "lowest_empty": -1.73}, "HSE06-D3(BJ)": {"highest_filled": -5.62, "lowest_empty": -1.35}}, "dipole_e_Å": 0.33, "other_bonds_since_the_reactants": "Hf100–H128, Hf107–N148, H118–O121 and O121–Si127 formed, and O115–H118 parted"}, {"state": "the leaving gas", "is": "a molecule of C₂H₇N", "lengths_Å": {"H124–N139": 1.01}, "bonded_neighbours_Å": {"H124": "N139 1.01", "N139": "H124 1.01, C138 1.45, C140 1.45"}, "bader_charges_e": {"H124": 0.4, "N139": -1.14}, "homo_lumo_gap_eV": {"r²SCAN+rVV10": 5.13, "HSE06-D3(BJ)": 5.61}}]}, "structures": {"about": "Positions in Å of the reacting groups and the atoms that hold them, with the vacuum along +z. The slab is periodic in its plane, so two bonded atoms may be printed a cell apart. The minima and saddles are r²SCAN+rVV10's."}, "notes_on_the_results": {"doubts": ["The products apart lie below the path's end, so the surface or the molecule has rearranged, and the desorption energy is no plain binding energy.", "By the path's end, O115–H118 parted too. The equation doesn't show that, and the energies include it.", "At the path's end what is to leave is still bonded to an overfull atom (Si127–N139). No sound way on from there was found, so a higher saddle may follow."]}, "run_times": ["search for the step's paths with the learned potential PET-MAD and D3(BJ) (155 atoms): 8,051 s on 16 vCPUs (AMD EPYC).", "first guesses at the step's saddles with the learned potential PET-MAD and D3(BJ) (155 atoms): 647 s on 16 vCPUs (AMD EPYC).", "searches for saddles and their ends with a learned potential, and not DFT, 3 runs (155 atoms): 38 to 636 s each on one shared H100.", "turning groups about their bonds, with no energies: 4 s on 4 vCPUs (AMD EPYC).", "relaxations with a learned potential, and not DFT, 2 runs (145 to 155 atoms): 44 to 63 s each on one shared H100.", "checks of the proposed structures with the learned potential PET-MAD and D3(BJ), 2 runs (155 atoms): 125 to 857 s each on 8 vCPUs (AMD EPYC).", "r²SCAN+rVV10 relaxation in VASP, with the learned potential PET-MAD choosing the steps, 10 runs (126 to 155 atoms): 608 to 2,490 s each on 32 vCPUs (AMD EPYC, Intel Xeon).", "r²SCAN+rVV10 single point in VASP, after a rough start in RPBE, 15 runs (126 to 155 atoms): 362 to 1,109 s each on 32 vCPUs (AMD EPYC, Intel Xeon).", "r²SCAN+rVV10 relaxation of a molecule in VASP, with the learned potential PET-MAD choosing the steps, 3 runs (10 to 29 atoms): 122 to 1,168 s each on 8 vCPUs (AMD EPYC).", "r²SCAN+rVV10 single point of a molecule in VASP, after a rough start in RPBE, 3 runs (10 to 29 atoms): 107 to 243 s each on 8 vCPUs (AMD EPYC, Intel Xeon).", "r²SCAN+rVV10 search for saddles and their ends in VASP, with the learned potential PET-MAD choosing the steps, 3 runs (155 atoms): 4,759 to 38,488 s each on 32 vCPUs (AMD EPYC, Intel Xeon).", "search for the lowest product with the learned potential PET-MAD and D3(BJ) (155 atoms): 913 s on 16 vCPUs (AMD EPYC).", "relaxations with the learned potential PET-MAD and D3(BJ) (145 atoms): 198 s on 16 vCPUs (AMD EPYC).", "rev-vdW-DF2 single point in VASP, after a rough start in RPBE, 7 runs (126 to 155 atoms): 370 to 1,171 s each on 16 vCPUs (AMD EPYC, Intel Xeon).", "RPBE single point in VASP, after a rough start in RPBE, 7 runs (126 to 155 atoms): 404 to 655 s each on 16 vCPUs (AMD EPYC, Intel Xeon).", "HSE06-D3(BJ) single point in VASP, after a rough start in RPBE, 7 runs (126 to 155 atoms): 1,922 to 3,660 s each on 32 vCPUs (AMD EPYC, Intel Xeon).", "rev-vdW-DF2 single point of a molecule in VASP, after a rough start in RPBE, 2 runs (10 to 29 atoms): 47 to 4,608 s each on 8 vCPUs (AMD EPYC).", "RPBE single point of a molecule in VASP, after a rough start in RPBE, 2 runs (10 to 29 atoms): 26 to 1,524 s each on 8 vCPUs (AMD EPYC).", "HSE06-D3(BJ) single point of a molecule in VASP, after a rough start in RPBE, 2 runs (10 to 29 atoms): 59 to 166 s each on 8 vCPUs (AMD EPYC, Intel Xeon).", "r²SCAN+rVV10 force constants by finite differences in VASP, 6 runs (126 to 155 atoms): 7,507 to 30,383 s each on 32 vCPUs (AMD EPYC, Intel Xeon).", "r²SCAN+rVV10 force constants by finite differences in VASP, 2 runs (10 to 29 atoms): 1,650 to 5,513 s each on 8 vCPUs (AMD EPYC)."]}